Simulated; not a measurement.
{"formula": "Li2SrHgF8", "space_group": "P-1", "property": "relaxed structure and formation energy", "method": {"name": "r²SCAN", "program": "our DFT code", "known_error": "On oxides and halides in our tests, it missed measured formation enthalpies by 0.07 eV per atom and volumes by 1% on average. Its competing phases and elements may have used any of our builds. Put on one zero, their energies agreed within 0.13 meV per atom in nine of ten, but about one magnetic run in fifty ended in another state."}, "notes": ["A learned potential took the relaxation's first steps, and DFT finished it. No distortion of lower symmetry was looked for, except any that an order of spins or orbitals brings, so the crystal may be unstable against one.", "The values with spin–orbit coupling rest on a further run, with no atom moved. All the others leave it out. In our tests on six compounds, our DFT code and VASP differed by 0.01 eV per atom on average in the coupling's effect on the formation energy.", "The hull is built from a list of measured and predicted phases of these elements, in the same method. Most of those were relaxed by a learned potential and then loosely by DFT, which in a few left the potential's cell as it was.", "A label such as F1 counts that element's sites, in the structure's order.", "The formation energy is relative to bcc Li, fcc Sr (ferromagnetic in r²SCAN, unlike the real metal; the moments lower that metal by about 8 meV per Sr atom), solid Hg and F₂ molecules.", "Our list of phases has no other structure of this formula, so none was compared."], "caution": "Some of these results are doubtful; see the notes after them.", "values": {"formation_energy_eV_per_atom": -2.499, "energy_above_hull_meV_per_atom": 63, "cohesive_energy_eV_per_atom": 3.54, "band_gap_eV": 0.58, "gap_is_direct": true, "least_direct_gap_eV": 0.58, "density_g_per_cm3": 4.57, "volume_Å3_per_atom": 13.75, "magnetic_order": "none", "formation_energy_with_spin_orbit_eV_per_atom": -2.511, "band_gap_with_spin_orbit_eV": 0.62, "least_direct_gap_with_spin_orbit_eV": 0.62, "dimensions_of_bonding": 3, "is_polar": false, "nearest_neighbours_Å": {"Li–F": 1.84, "Hg–F": 1.95, "Sr–F": 2.42}, "neighbours": {"Li": "5 F at 1.84 to 2.16 Å [distorted LiF₅ square pyramid]", "Sr": "8 F at 2.42 to 2.70 Å", "Hg": "8 F (4 at 1.95, 2 at 2.54 and 2 at 2.76 Å) [HgF₄ square]", "F1": "1 Hg at 1.95 Å and 1 Sr at 2.70 Å", "F2": "2 Li at 1.98 and 2.16 Å (148° apart), 1 Sr at 2.50 Å and 1 Hg at 2.54 Å", "F3": "2 Hg at 1.95 and 2.76 Å and 1 Li at 2.01 Å", "F4": "2 Li at 1.84 and 1.94 Å (88° apart) and 2 Sr at 2.42 and 2.46 Å"}, "shortest_distances_of_other_pairs_Å": {"Li–Li": 2.62, "Li–Hg": 3.33, "Li–Sr": 3.39, "Sr–Sr": 3.98, "Hg–Hg": 3.98, "Sr–Hg": 4.0}, "lowest_mixture_of_other_formulas": [{"formula": "HgF4", "space_group": "P2_1/c", "share_of_atoms": 0.417, "formation_energy_eV_per_atom": -1.067, "structure_is_from": "our own calculations"}, {"formula": "LiF", "space_group": "Fm-3m", "share_of_atoms": 0.333, "formation_energy_eV_per_atom": -3.171, "structure_is_from": "the Materials Project"}, {"formula": "SrF2", "space_group": "Fm-3m", "share_of_atoms": 0.25, "formation_energy_eV_per_atom": -4.24, "structure_is_from": "the Materials Project"}], "energy_above_that_mixture_meV_per_atom": 63}, "structure": {"cell": {"a": 3.982, "b": 5.38, "c": 7.999, "alpha": 75.84, "beta": 83.62, "gamma": 90.52}, "sites": [["Li", "2i", 0.469, 0.3914, 0.1669], ["Sr", "1a", 0, 0, 0], ["Hg", "1b", 0, 0, 0.5], ["F", "2i", 0.1378, 0.8068, 0.3293], ["F", "2i", 0.0638, 0.7124, 0.7967], ["F", "2i", 0.4, 0.229, 0.4233], ["F", "2i", 0.4943, 0.7295, 0.0442]], "relaxed_in": "r²SCAN", "before_relaxation": {"source": "a calculated one from the Alexandria database", "space_group": "P-1", "cell": {"a": 4.029, "b": 5.476, "c": 8.175, "alpha": 80.35, "beta": 81.34, "gamma": 89.65}, "sites": [["Li", "2i", 0.4528, 0.415, 0.1656], ["Sr", "1a", 0, 0, 0], ["Hg", "1b", 0, 0, 0.5], ["F", "2i", 0.0163, 0.7823, 0.3238], ["F", "2i", 0.0655, 0.6827, 0.8018], ["F", "2i", 0.437, 0.1755, 0.3775], ["F", "2i", 0.4968, 0.7374, 0.0388]]}}, "notes_on_the_results": {"notes": ["With a gap as narrow as this crystal's, r²SCAN can put the wrong valley lowest, as it does in Ge.", "The crystal's relaxation moved far from the starting structure.", "Through its 5 F, Li shares edges with 1 Li, 2 Sr and 2 Hg, and corners with 2 Li (Li–F–Li 148°) and 2 Sr. Through its 8 F, Sr shares edges with 4 Li, 2 Sr and 2 Hg, and corners with 4 Li. Through its 8 F, Hg shares edges with 4 Li, 2 Sr and 2 Hg.", "No moments survive from a start with parallel spins.", "The band gap is direct, at a point near k = (0.28, −0.35, 0.12). The valence bands are as high at the zone-boundary point k = (0.5, 0.5, 0.5), to within 0.01 eV. The conduction bands are as low at a point near k = (0.3, −0.44, 0.13), to within 0.01 eV. Here k is in the reciprocal axes of the conventional cell.", "At its size, the gap in r²SCAN is typically 20 to 40% too narrow, by our tests, and can be under half the real one."]}, "run_times": {"relaxation_and_ground_state": ["The learned potential PET-MAD, first guess at the structure, which DFT may not use (12 atoms): 8 s on 4 vCPUs (AMD EPYC).", "Our DFT code, r²SCAN single point, 2 runs (12 atoms): 11 s (80 k-points) and 26 s (72 k-points, spin-polarised) on 4 vCPUs (Intel Xeon).", "Our DFT code, r²SCAN single point, 2 runs (12 atoms): 4 s (240 k-points) and 7 s (288 k-points) on 16 vCPUs (AMD EPYC).", "Our DFT code, r²SCAN relaxation (12 atoms, 120 k-points, 13 steps): 18 s on 16 vCPUs (Intel Xeon).", "Our DFT code, r²SCAN single point with band energies, 2 runs (12 atoms, 160 k-points): 5 s (bands at 68 k-points) and 6 s (bands at 429 k-points) on 16 vCPUs (AMD EPYC).", "Our DFT code, r²SCAN+SOC single point with band energies (12 atoms, 80 k-points, bands at 16 k-points): 8 s on 16 vCPUs (AMD EPYC).", "Together these used 16 vCPU-minutes."]}}